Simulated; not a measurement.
{"formula": "HgGa2Te3S", "space_group": "P1", "property": "orbital make-up of the electronic states", "method": {"name": "r²SCAN+rVV10, with Löwdin's projections of the states", "program": "our DFT code", "known_error": "In our tests on 61 crystals, our DFT code and VASP agreed within 0.05 eV on a centre and 1 point on a share nine times in ten, but another choice of orbitals often changes a share by 10 to 60% of itself, and typically moves a centre by 0.1 eV, or by 0.3 for an early metal's d and 0.7 for a metal's p."}, "notes": ["Our DFT code projects the states on free atoms' orbitals, made orthogonal by Löwdin's method, and our own script averages over energy, so counts and shares are approximate.", "A shell's centre is the mean energy of the middle 80% of its filled states, over all its element's atoms, and its marks are the means around their 10% and 90% points. Its count includes its share of the bonds, so a formally empty shell has one too.", "Energies are from the valence-band top, and states are counted down to −17 eV. A shell may have gaps between its marks, so its centre is a mean and needn't be a level. Weight in a distant band can pull a mark far out, and the centre too.", "The shares of the highest filled and the lowest empty state are means over any states that are degenerate with them. Those within 0.3 eV can differ, since a flatter band nearby can outweigh that state.", "The rest of the states lies in shells that aren't named, such as most elements' outer s, or in no orbital, as between the atoms. At the lowest empty state it is so large that the named shells are a poor description. Most metals' empty p shells aren't projected on, so their neighbours' counts and shares take in part of that weight.", "These states are calculated without spin–orbit coupling, which would split Hg 5d and Te 5p.", "The remaining notes are on the crystal's structure and ground state.", "Without spin–orbit coupling, a narrow gap in r²SCAN+rVV10 of a compound of Sb, Te, Hg or Tl can be too wide as well as too narrow.", "With spin–orbit coupling a gap in r²SCAN+rVV10 is usually too narrow, so it needn't be nearer the real one than the gap without."], "values": {"filled_shells": {"Hg 5d": {"electrons_per_atom": 10.0, "centre_eV": -6.74, "lower_mark_eV": -7.0, "upper_mark_eV": -5.8}, "Ga 4s": {"electrons_per_atom": 1.1, "centre_eV": -7.06, "lower_mark_eV": -12.4, "upper_mark_eV": -3.9}, "Ga 4p": {"electrons_per_atom": 1.9, "centre_eV": null, "lower_mark_eV": null, "upper_mark_eV": -1.4}, "Te 5s": {"electrons_per_atom": 1.7, "centre_eV": -10.77, "lower_mark_eV": -11.7, "upper_mark_eV": -5.7}, "Te 5p": {"electrons_per_atom": 4.4, "centre_eV": -2.21, "lower_mark_eV": -5.6, "upper_mark_eV": -0.5}, "S 3p": {"electrons_per_atom": 4.7, "centre_eV": -3.0, "lower_mark_eV": -6.3, "upper_mark_eV": -1.0}}, "shares_within_0.3_eV_of_the_valence_band_top_percent": {"Te 5p": 78, "S 3p": 9, "Ga 4p": 5, "Hg 5d": 2, "Te 5s": 2, "Ga 4s": 1, "the rest": 3}, "shares_within_0.3_eV_of_the_conduction_band_bottom_percent": {"Te 5p": 24, "Ga 4s": 15, "Ga 4p": 9, "Te 5s": 7, "S 3p": 6, "the rest": 39}, "shares_of_the_highest_filled_state_percent": {"Te 5p": 73, "S 3p": 17, "Ga 4p": 3, "Hg 5d": 2, "Te 5s": 2, "the rest": 3}, "shares_of_the_lowest_empty_state_percent": {"Te 5p": 19, "Ga 4s": 16, "Ga 4p": 13, "Te 5s": 6, "S 3p": 4, "the rest": 41}}, "structure": {"cell": {"a": 6.001, "b": 6.067, "c": 7.026, "alpha": 115.07, "beta": 113.23, "gamma": 91.86}, "sites": [["Hg", "1a", 0, 0, 0], ["Ga", "1a", 0.5151, 0.5172, 0.9856], ["Ga", "1a", 0.7392, 0.2816, 0.514], ["Te", "1a", 0.1311, 0.1283, 0.7098], ["Te", "1a", 0.3893, 0.8642, 0.2782], ["Te", "1a", 0.8927, 0.4316, 0.2772], ["S", "1a", 0.6146, 0.6062, 0.7376]], "relaxed_in": "r²SCAN+rVV10", "starting_structure": "a calculated one from the Open Quantum Materials Database"}, "ground_state": {"method": "r²SCAN+rVV10", "program": "our DFT code", "energy_above_hull_meV_per_atom": 33, "magnetic_order": "none"}, "notes_on_the_results": {"notes": ["Part of Ga 4p lies far down, among the s bands, which pull its lower mark down to −11.8 eV, and can pull its centre too, which comes out at −4.98 eV, so neither is given as a value."]}, "run_times": {"this_property": ["Our DFT code, r²SCAN+rVV10 single point with density of states (7 atoms, 5×5×5 k-mesh, 1,210-point k-mesh for the density of states): 96 s on 16 vCPUs (Intel Xeon)."]}}